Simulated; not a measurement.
{"formula": "MgCu2P2", "space_group": "P-3m1", "property": "relaxed structure and formation energy", "method": {"name": "r²SCAN", "program": "dft", "known_error": "On compounds other than oxides and halides in our tests, it missed measured formation enthalpies by 0.06 eV per atom and volumes by 1.6% on average. Its competing phases and elements may have used any of our builds. Put on one zero, their energies agreed within 0.13 meV per atom in nine of ten, but about one magnetic run in fifty ended in another state."}, "notes": ["A learned potential took the relaxation's first steps, and DFT finished it. No distortion of lower symmetry was looked for, except any that an order of spins or orbitals brings, so the crystal may be unstable against one.", "The hull is built from a list of measured and predicted phases of these elements, in the same method. Most of those were relaxed by a learned potential and then loosely by DFT, which in a few left the potential's cell as it was.", "In our tests the cohesive energies of 22 transition metals missed by 0.4 eV per atom on average, and a compound carries its elements' errors in proportion.", "The states at the Fermi level are averaged over about 0.1 eV.", "The formation energy is relative to hcp Mg, fcc Cu and black P (measured enthalpies usually start from red P or else from white P, which lies higher)."], "values": {"formation_energy_eV_per_atom": -0.27, "energy_above_hull_meV_per_atom": 95, "cohesive_energy_eV_per_atom": 3.52, "band_gap_eV": 0.0, "states_at_fermi_level_per_eV_per_atom": 0.46, "unenhanced_sommerfeld_coefficient_mJ_per_K2_per_mol_of_atoms": 1.09, "density_g_per_cm3": 4.53, "volume_Å3_per_atom": 15.63, "magnetic_order": "none", "dimensions_of_bonding": 3, "is_polar": false, "nearest_neighbours_Å": {"Cu–P": 2.31, "Mg–P": 2.72}, "neighbours": {"Mg": "6 P at 2.72 Å [MgP₆ octahedron, angles 87 to 93°]", "Cu": "4 P (3 at 2.31 and 1 at 2.34 Å) and 3 Cu at 2.62 Å [CuP₄ tetrahedron]", "P": "4 Cu (3 at 2.31 and 1 at 2.34 Å) and 3 Mg at 2.72 Å"}, "shortest_distances_of_other_pairs_Å": {"Mg–Cu": 3.3, "Mg–Mg": 3.73}, "lowest_mixture_of_other_formulas": [{"formula": "MgCuP", "space_group": "Pnma", "share_of_atoms": 0.6, "formation_energy_eV_per_atom": -0.511, "structure_is_from": "the Materials Project"}, {"formula": "Cu2P", "space_group": "Fm-3m", "share_of_atoms": 0.2, "formation_energy_eV_per_atom": -0.123, "structure_is_from": "Alexandria"}, {"formula": "CuP2", "space_group": "P2_1/c", "share_of_atoms": 0.2, "formation_energy_eV_per_atom": -0.169, "structure_is_from": "the Materials Project"}], "energy_above_that_mixture_meV_per_atom": 95}, "structure": {"cell": {"a": 3.727, "c": 6.5}, "sites": [["Mg", "1a", 0, 0, 0], ["Cu", "2d", "1/3", "2/3", 0.3852], ["P", "2d", "1/3", "2/3", 0.7448]], "relaxed_in": "r²SCAN", "before_relaxation": {"source": "a calculated one from the Alexandria database", "space_group": "P-3m1", "cell": {"a": 3.766, "c": 6.496}, "sites": [["Mg", "1a", 0, 0, 0], ["Cu", "2d", "1/3", "2/3", 0.3826], ["P", "2d", "1/3", "2/3", 0.7464]]}}, "notes_on_the_results": {"notes": ["Through its 6 P, Mg shares edges with 6 Mg and 6 Cu, and corners with 12 Cu. Through its 4 P, Cu shares edges with 3 Mg and 3 Cu, and corners with 6 Mg and 6 Cu (Cu–P–Cu 107°).", "Another structure of this formula, one built by analogy in space group I4/mmm, lies 59 meV per atom above the crystal.", "No lower state came from starting with parallel or opposed spins."]}, "run_times": {"relaxation_and_ground_state": ["The learned potential PET-MAD, first guess at the structure, which DFT may not use (5 atoms): 10 s on 4 vCPUs (Intel Xeon).", "r²SCAN single point, 10 runs: from 5 s (5 atoms, 450 k-points, light settings) to 11 s (10 atoms, 225 k-points, spin-polarised, light settings) on 4 vCPUs (Intel Xeon), summing to 84 s.", "r²SCAN single point, 2 runs (10 atoms, 288 k-points, spin-polarised, light settings): 6 to 7 s each on 16 vCPUs.", "r²SCAN relaxation (5 atoms, 576 k-points, 7 steps): 15 s on 4 vCPUs (Intel Xeon).", "r²SCAN relaxation (5 atoms, 1,352 k-points, 4 steps): 5 s on 16 vCPUs (Intel Xeon).", "r²SCAN single point with band energies (5 atoms, 648 k-points, bands at 296 k-points): 12 s on 4 vCPUs (Intel Xeon).", "Together these used 13 vCPU-minutes."]}}